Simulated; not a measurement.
{"formula": "C13H15ClN2O4", "space_group": "P-1", "property": "refractive index and optical absorption", "method": {"name": "r²SCAN+rVV10 by independent particles, moved to HSE06's gap, without excitons, local fields, phonons or spin–orbit coupling", "program": "dft", "known_error": "In our tests on three crystals of molecules or rare-gas atoms the refractive index was 6 to 9% too high, partly because their relaxed cells are denser than the measured ones."}, "notes": ["Local fields, which are strong in a molecule or a molecular ion, would lower the index most along its bonds, and can halve the birefringence, though they hardly changed a carbonate's.", "The onsets rest on HSE06's gap, which is too narrow in such crystals, and leave out excitons, which lower a real edge and so take back much of that error, or reverse it. In our two tests, that gap lay 0.3 and 0.4 eV above the measured edge of absorption.", "Coordinates of k are in the reciprocal axes of the conventional cell."], "caution": "The crystal's structure or ground state is in some doubt; see the notes after the results.", "values": {"refractive_index_at_long_wavelengths": 1.85, "electronic_permittivity": 3.43, "refractive_index_at_589_nm": 2.05, "refractive_index_at_589_nm_by_polarisation": {"at 42° from a": 1.55, "at 41° from b": 1.85, "at 50° from a": 2.61}, "birefringence_at_long_wavelengths": 0.65, "birefringence_at_589_nm": 1.062, "abbe_number": null, "onset_of_direct_absorption_at_1_per_μm_eV": 2.6, "onset_above_band_gap_eV": 0.05, "onset_of_direct_absorption_at_10_per_μm_eV": 2.61, "direct_absorption_at_589_nm_per_μm": 0, "efficiency_of_an_ideal_solar_cell_0.5_μm_thick_by_direct_absorption_percent": 10.4}, "structure": {"cell": {"a": 8.307, "b": 8.844, "c": 9.46, "alpha": 107.67, "beta": 99.94, "gamma": 96.14}, "sites": [["C", "2i", -0.001, 0.0127, 0.2535], ["C", "2i", 0.0142, 0.8178, 0.6751], ["C", "2i", 0.048, 0.2596, 0.9466], ["C", "2i", 0.0919, 0.0899, 0.8989], ["C", "2i", 0.1301, 0.5898, 0.6821], ["C", "2i", 0.2609, 0.5425, 0.7836], ["C", "2i", 0.3013, 0.9227, 0.5184], ["C", "2i", 0.3237, 0.7707, 0.4335], ["C", "2i", 0.3988, 1.0003, 0.6657], ["C", "2i", 0.445, 0.6967, 0.4922], ["C", "2i", 0.458, 0.2264, 0.3624], ["C", "2i", 0.481, 0.2352, 0.8812], ["C", "2i", 0.4817, 0.076, 0.2751], ["H", "2i", 0.0088, 0.5167, 0.6612], ["H", "2i", 0.047, 0.3144, 0.8583], ["H", "2i", 0.0744, 0.7485, 0.0262], ["H", "2i", 0.1613, 0.5799, 0.573], ["H", "2i", 0.1856, 0.1241, 0.5139], ["H", "2i", 0.23, 0.5536, 0.8936], ["H", "2i", 0.2468, 0.7139, 0.3207], ["H", "2i", 0.2699, 0.4169, 0.728], ["H", "2i", 0.3816, 0.6164, 0.8023], ["H", "2i", 0.3612, 0.2812, 0.3153], ["H", "2i", 0.3914, 0.752, 0.1342], ["H", "2i", 0.4041, 0.0194, 0.1626], ["H", "2i", 0.4448, 0.3529, 0.9191], ["H", "2i", 0.4647, 0.5803, 0.4237], ["H", "2i", 0.4696, 0.1747, 0.9648], ["O", "2i", 0.0665, 0.2608, 0.4533], ["O", "2i", 0.1181, 0.7569, 0.7572], ["O", "2i", 0.1899, 0.0473, 0.9843], ["O", "2i", 0.3694, 0.1485, 0.7396], ["N", "2i", 0.0981, 0.9377, 0.3233], ["N", "2i", 0.1885, 1.0053, 0.4584], ["Cl", "2i", 0.1898, 0.3924, 0.1131]], "relaxed_in": "r²SCAN+rVV10", "starting_structure": "a measured one from the Crystallography Open Database"}, "ground_state": {"method": "r²SCAN+rVV10", "program": "dft", "energy_above_hull_meV_per_atom": 285, "magnetic_order": "none"}, "notes_on_the_results": {"notes": ["Every transition is moved up by 0.68 eV, which makes the least direct gap 2.60 eV, as in HSE06. The band gap in HSE06 is 2.54 eV, and without phonons nothing is absorbed between the two.", "The transition across r²SCAN+rVV10's least direct gap, at the zone-boundary point k = (0, 0, 0.5), is allowed: its Kane energy 2|p|²/m is 1.11 eV, as a mean over polarisations.", "Some polarisation reaches 1 per μm at 2.60 eV, and at 4.25 eV all of them do, a spread of 1.65 eV. The first polarisation lies at 46° from a and the last at 42° from a, 84° apart.", "Up to 10 eV, the mean ε₂, smoothed by 0.1 eV, has 5 peaks, of which the lowest in energy and the most prominent are 4.4 at 2.7 eV, 2.3 at 3.4 eV, 2.0 at 5.4 eV and 2.5 at 5.9 eV.", "The mean index rises by 0.6682 from 656 to 486 nm, for an Abbe number of 1.6, which doesn't count, since the crystal absorbs at or near those wavelengths.", "Sunlight (AM1.5G) offers 5.7 mA/cm² above the band gap of 2.54 eV, of which a film 500 nm thick on a mirror, with no reflection at its front, absorbs 5.1 by direct transitions. With only the radiative loss of a perfect absorber with that gap, a film's efficiency would be 10.4%.", "The remaining notes are on the crystal's structure and ground state.", "Its volume ends 9% smaller than in the measured structure from which it began. The calculation leaves out thermal and zero-point expansion.", "In our tests on crystals of molecules, so narrow a gap in r²SCAN+rVV10 was typically 25 to 40% narrower than HSE06's, which may itself be too narrow."]}, "run_times": {"this_property": ["HSE06 single point with band energies (70 atoms, 18 k-points, bands at 6 k-points): 60 s on 32 vCPUs (Intel Xeon).", "r²SCAN+rVV10 single point with independent-particle optics (70 atoms, 36 k-points, 269 bands, k·p interpolation between the k-points): 76 s on 16 vCPUs (Intel Xeon).", "r²SCAN+rVV10 single point with independent-particle optics (70 atoms, 36 k-points, 1 k-point for the optics, 89 empty bands): 67 s on 16 vCPUs (Intel Xeon).", "Together these used 70 vCPU-minutes."]}}